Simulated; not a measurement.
{"formula": "CaAl4O7", "space_group": "C2/c", "property": "relaxed structure and ground state", "method": {"name": "PBE", "program": "dft", "in_general": "The crystal is relaxed with density functional theory in a plane-wave PAW code, using PBE, a GGA functional, with spin. DFT starts from a learned potential's guess (PET-MAD or PET-OMat) where that lies near the starting structure, and from the starting structure too where the guess goes far. A few collinear magnetic orders are tried wherever a moment survives, and the relaxation keeps the starting symmetry unless such an order lowers it. All this is at 0 K, for perfectly ordered crystals, without zero-point energy, spin–orbit coupling, a Hubbard U or long-range dispersion forces."}, "structure": {"cell": {"a": 12.972, "b": 8.963, "c": 5.494, "beta": 106.26}, "sites": [["Ca", "4e", 0, 0.1958, 0.25], ["Al", "8f", 0.1204, 0.4396, 0.7435], ["Al", "8f", 0.1631, 0.0855, 0.8064], ["O", "4e", 0, 0.4686, 0.25], ["O", "8f", 0.1156, 0.0549, 0.0738], ["O", "8f", 0.1181, 0.2537, 0.6496], ["O", "8f", 0.1929, 0.4444, 0.0794]], "relaxed_in": "PBE", "starting_structure": "a measured one from the Crystallography Open Database", "before_relaxation": {"space_group": "C2/c", "cell": {"a": 12.886, "b": 8.883, "c": 5.442, "beta": 106.9}, "sites": [["Ca", "4e", 0, 0.1894, 0.25], ["Al", "8f", 0.1212, 0.4414, 0.7419], ["Al", "8f", 0.163, 0.0854, 0.8076], ["O", "4e", 0, 0.4714, 0.25], ["O", "8f", 0.1155, 0.0514, 0.0653], ["O", "8f", 0.1183, 0.2535, 0.6483], ["O", "8f", 0.1952, 0.443, 0.0829]]}}, "values": {"volume_Å3_per_atom": 12.78, "density_g_per_cm3": 2.82, "formation_energy_eV_per_atom": -3.03, "band_gap_eV": 4.01, "least_direct_gap_eV": 4.01, "magnetic_order": "none"}, "measured": ["Measured at 295 K: a = 12.886 Å, b = 8.883 Å, c = 5.442 Å and β = 106.90° (Personal communication to COD, 2012; COD 3500014). The relaxed volume is 2.9% larger. In the measured cell, the relaxed fractional coordinates put every atom within 0.06 Å of its measured place."], "notes_on_the_results": {"notes": ["Relaxed CaAl₄O₇: space group C2/c, 24 atoms in the primitive cell, 12.78 Å³ per atom, 2.82 g/cm³", "Neighbours: Ca has 7 O (5 at 2.36 to 2.45 and 2 at 3.00 Å). Al1 and Al2 have 4 O at 1.74 to 1.82 Å [AlO₄ tetrahedron, angles 100 to 120°]. O1 and O3 have 2 Al at 1.74 to 1.77 Å (125 to 134° apart) and 1 Ca at 2.36 to 2.45 Å. O2 has 2 Al at 1.77 and 1.78 Å (125° apart) and 2 Ca at 2.37 and 3.00 Å. O4 has 3 Al (1 at 1.80 and 2 at 1.82 Å). The shortest Al–Al distance is 2.95 Å and Ca–Al 3.25 Å.", "Formation energy: −3.030 eV per atom, from fcc Ca (space group Fm-3m), fcc Al (space group Fm-3m) and O₂ molecules.", "Magnetism: no moments survive from a start with parallel spins.", "Band gap (PBE): 4.01 eV, direct, at Γ."]}, "run_times": {"this_calculation": ["PBE single point (24 atoms, 36 k-points, spin-polarised): 9 s on 4 vCPUs (AMD EPYC).", "PBE single point (24 atoms, 135 k-points): 7 s on 16 vCPUs (AMD EPYC).", "PBE relaxation (24 atoms, 36 k-points, 7 steps): 6 s on 16 vCPUs (AMD EPYC).", "PBE single point with band energies (24 atoms, 32 k-points, bands at 78 k-points): 9 s on 16 vCPUs (AMD EPYC).", "PBE single point with band energies (24 atoms, 32 k-points, bands at 5 k-points): 7 s on 4 vCPUs (AMD EPYC).", "Together these used 6.9 vCPU-minutes."]}}